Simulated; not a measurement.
{"formula": "Cr4Al11", "space_group": "P-1", "property": "vacancy", "of": {"defect": "Cr vacancy", "site": ["Cr", "2i", 0.2833, 0.8474, 0.6038], "charge": 0}, "method": {"name": "r²SCAN supercell, relaxed in a fixed cell", "program": "dft", "known_error": "In 25 pure metals the vacancy's energy was 0.3 eV from the measured one on average and up to 1.1 eV off; no alloy or metallic compound was checked, and of magnetic compounds only two oxides, whose O vacancies were 0.3 and 0.9 eV too high."}, "notes": ["It is in an antiferromagnetic supercell of 60 atoms that repeats every 9.8 Å.", "In the compound the chemical potential of Cr is at most its element's, and wherever it is lower, the vacancy costs less by as much.", "An element's sites are numbered in the order in which the structure lists them.", "The remaining notes are on the crystal's structure and ground state.", "r²SCAN puts the magnetic metals Cr, Fe and Co too low in energy beside many of their compounds, so one that has been made can seem unstable, most of all where that element is among its competing phases.", "r²SCAN can give a metal moments that are too large, or that the real one lacks, and can choose the wrong order."], "structure": {"cell": {"a": 5.134, "b": 5.155, "c": 8.888, "alpha": 74.47, "beta": 90.49, "gamma": 79.48}, "sites": [["Cr", "2i", 0.2833, 0.8474, 0.6038], ["Cr", "2i", 0.3467, 0.597, 0.1314], ["Al", "1a", 0, 0, 0], ["Al", "2i", 0.0565, 0.798, 0.3261], ["Al", "2i", 0.1492, 0.5175, 0.8754], ["Al", "2i", 0.2062, 0.2519, 0.362], ["Al", "2i", 0.4283, 0.3258, 0.6232], ["Al", "2i", 0.4988, 0.0945, 0.124]], "relaxed_in": "r²SCAN", "starting_structure": "a calculated one from the Materials Cloud three-dimensional crystals database, as copied in the data set Massive Atomic Diversity"}, "values": {"formation_energy_with_its_atom_put_in_its_element_eV": 1.22, "the_same_with_no_atom_moved_eV": 1.6, "element_as": "antiferromagnetic bcc Cr (space group Im-3m)", "change_of_net_moment_muB": 2.3}, "ground_state": {"method": "r²SCAN", "program": "dft", "energy_above_hull_meV_per_atom": 79, "magnetic_order": "antiferromagnetic"}, "notes_on_the_results": {"notes": ["Of the sites that DFT relaxed, the cheapest is Cr1.", "Relaxing moves the nearest atoms: 10 Al by between 0.31 Å inwards and 0.23 Å outwards. The only distance that shortens by 0.4 Å or more, to under 3.6 Å, is Al–Al, from 3.93 to 3.52 Å.", "A learned potential (PET-OMat) gave DFT its first guesses, and found no other low minimum by pushing the atoms around this vacancy. From the undistorted crystal, DFT reached the same energy. Also relaxed: Cr2, 0.54 eV higher (its largest move is Al's 0.58 Å and its shortest new contact is Al–Al at 2.97 Å)."]}, "run_times": {"this_property": ["The learned potential PET-OMat, relaxations of a supercell with a vacancy (59 atoms, 2 defect positions): 37 s on 16 vCPUs (Intel Xeon).", "r²SCAN relaxation in a fixed cell, 5 runs (3×3×3 k-mesh, spin-polarised): from 1.8 min (60 atoms, 5 steps) to 2.7 min (59 atoms, 7 steps) on 16 vCPUs (AMD EPYC), summing to 11 min.", "r²SCAN single point, 6 runs (spin-polarised): from 12 s (30 atoms, 54 k-points) to 7.4 min (59 atoms, 180 k-points) on 16 vCPUs (AMD EPYC), summing to 17 min.", "Together these used 7.5 vCPU-hours.", "Its runs, timed or not, include those on the perfect crystal, but not any shared ones behind its element's energy."]}}